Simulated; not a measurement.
{"formula": "SrLaGaO4", "space_group": "I4mm", "property": "electronic permittivity and Born charges", "method": {"name": "HSE06 perturbation theory, with the ions held, on the structure from r²SCAN", "program": "dft", "known_error": "In our tests of HSE06 on 19 crystals without moments, the electronic permittivity was typically 2% from the measured one, and at worst 35% too low."}, "notes": ["The indices and the reflectance, at normal incidence, hold well below the gap and above the vibrations, and the polarisability is by Clausius and Mossotti's relation. A single permittivity is a mean over directions, and the single index and the reflectance follow from the mean electronic permittivity. The principal indices are listed lowest first, and the birefringence is their spread.", "Tensors have x along a and y in the plane of a and b, and a Born tensor is that of the atom at its site's listed position, with a row for each direction of the field. An element's sites are numbered in the structure's order.", "The structure's stability wasn't tested in HSE06.", "The remaining notes are on the crystal's structure and ground state.", "The gap in r²SCAN is typically 20 to 30% too narrow, by our tests."], "values": {"electronic_permittivity": 4.0, "refractive_index": 2.0, "principal_refractive_indices": [1.988, 1.988, 2.023], "birefringence": 0.036, "reflectance_below_the_gap": 0.111, "electronic_polarisability_Å3_per_formula_unit": 11.1, "electronic_permittivity_tensor": [[3.95, 0, 0], [0, 3.95, 0], [0, 0, 4.09]], "born_charges_e": [{"site": "Sr", "mean": 2.5, "tensor": [[2.37, 0, 0], [0, 2.37, 0], [0, 0, 2.78]]}, {"site": "La", "mean": 4.03, "tensor": [[3.94, 0, 0], [0, 3.94, 0], [0, 0, 4.21]]}, {"site": "Ga", "mean": 3.32}, {"site": "O1", "mean": -2.48, "tensor": [[-1.94, 0, 0], [0, -1.94, 0], [0, 0, -3.55]]}, {"site": "O2", "mean": -2.52, "tensor": [[-2.55, 0, 0], [0, -2.55, 0], [0, 0, -2.47]]}, {"site": "O3", "mean": -2.43, "tensor": [[-2.81, 0, 0], [0, -2.32, 0], [0, 0, -2.15]]}]}, "measured": ["Measured on LaSrGaO4 (tetragonal K2NiF4 type, I4/mmm): electronic permittivity 4.05 (single crystal, along c, 10 K, far-infrared reflectance).", "Measured on LaSrGaO4 (tetragonal, I4/mmm): electronic permittivity 4.02 (along c, infrared reflectance).", "Measured on LaSrGaO4 (tetragonal, I4/mmm): electronic permittivity 4.54 (along a, infrared reflectance).", "Measured on SrLaGaO4 (alloy, I4/mmm): refractive index 2.053 (along c, ellipsometry at 488 nm).", "Measured on SrLaGaO4 (alloy, I4/mmm): refractive index 2.0189 (in the basal plane, ellipsometry at 488 nm)."], "structure": {"cell": {"a": 3.849, "c": 12.575}, "sites": [["Sr", "2a", 0, 0, 0], ["La", "2a", 0, 0, 0.2836], ["Ga", "2a", 0, 0, 0.6353], ["O", "2a", 0, 0, 0.4739], ["O", "2a", 0, 0, 0.8068], ["O", "4b", 0, 0.5, 0.147]], "relaxed_in": "r²SCAN", "starting_structure": "a calculated one from the Materials Project"}, "ground_state": {"method": "r²SCAN", "program": "dft", "energy_above_hull_meV_per_atom": 0, "magnetic_order": "none"}, "run_times": {"this_property": ["HSE06 single point (7 atoms, 32 k-points): 8 s on 16 vCPUs (AMD EPYC).", "HSE06 DFPT permittivity and Born charges with their ground state (7 atoms, 32 k-points, further k-points of its own for the field's response): 30 s on 16 vCPUs (Intel Xeon).", "Together these used 10 vCPU-minutes."]}}